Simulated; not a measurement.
{"formula": "YMnCoC2", "space_group": "I-4m2", "property": "orbital make-up of the electronic states", "method": {"name": "r²SCAN, with Löwdin's projections of the states", "program": "our DFT code", "known_error": "In our tests on 61 crystals, our DFT code and VASP agreed within 0.05 eV on a centre and 1 point on a share nine times in ten, but another choice of orbitals often changes a share by 10 to 60% of itself, and typically moves a centre by 0.1 eV, or by 0.3 for an early metal's d and 0.7 for a metal's p."}, "notes": ["Our DFT code projects the states on free atoms' orbitals, made orthogonal by Löwdin's method, and our own script averages over energy, so counts and shares are approximate.", "A shell's centre is the mean energy of the middle 80% of its filled states, over all its element's atoms, and its marks are the means around their 10% and 90% points. Its count includes its share of the bonds, so a formally empty shell has one too.", "Energies are from the Fermi level, and states are counted down to −12 eV, or −17 for Y 4d and C 2p. A shell may have gaps between its marks, so its centre is a mean and needn't be a level. Weight in a distant band can pull a mark far out, and the centre too.", "Densities of states are of both spins, and are converged to about 5%, except beside narrow peaks and in dips. Those at the Fermi level are averaged over about 0.1 eV, so beside a steep edge they take in its tail.", "The rest of the states lies in shells that aren't named, such as most elements' outer s, or in no orbital, as between the atoms. Most metals' empty p shells aren't projected on, so their neighbours' counts and shares take in part of that weight.", "The d shell of Y is wide enough to take in part of the neighbours' states, so its weight in the filled states and at the Fermi level can be too high.", "The remaining notes are on the crystal's structure and ground state.", "r²SCAN puts the magnetic metals Cr, Fe and Co too low in energy beside many of their compounds, so one that has been made can seem unstable, most of all where that element is among its competing phases.", "r²SCAN can give a metal moments that are too large, or that the real one lacks, and can choose the wrong order."], "values": {"filled_shells": {"Y 4d": {"electrons_per_atom": 2.0, "centre_eV": null, "lower_mark_eV": null, "upper_mark_eV": -0.5}, "Mn 3d": {"electrons_per_atom": 5.8, "centre_eV": -2.67, "lower_mark_eV": -5.8, "upper_mark_eV": -0.5}, "Co 3d": {"electrons_per_atom": 7.7, "centre_eV": -2.66, "lower_mark_eV": -5.4, "upper_mark_eV": -0.7}, "C 2p": {"electrons_per_atom": 3.3, "centre_eV": -4.71, "lower_mark_eV": -6.3, "upper_mark_eV": -2.5}}, "states_at_the_fermi_level_per_eV_per_atom": 0.45, "mean_states_per_eV_per_atom_in_ranges_from_the_fermi_level": {"−1.5 to 0 eV": 0.71, "−0.3 to 0 eV": 0.52, "0 to 0.3 eV": 0.43, "0 to 1.5 eV": 0.56}, "shares_at_the_fermi_level_percent": {"Mn 3d": 38, "Y 4d": 23, "Co 3d": 22, "C 2p": 13, "the rest": 5}, "states_at_the_fermi_level_per_eV_per_atom_of_its_element": {"Y 4d": 0.51, "Mn 3d": 0.84, "Co 3d": 0.49, "C 2p": 0.14}}, "structure": {"cell": {"a": 3.431, "c": 9.714}, "sites": [["Y", "2a", 0, 0, 0], ["Mn", "2c", 0, 0.5, 0.25], ["Co", "2d", 0, 0.5, 0.75], ["C", "4e", 0, 0, 0.3426]], "relaxed_in": "r²SCAN", "starting_structure": "a guess, made by putting other elements into a known structure and scaling its cell"}, "ground_state": {"method": "r²SCAN", "program": "our DFT code", "energy_above_hull_meV_per_atom": 202, "magnetic_order": "antiferromagnetic"}, "notes_on_the_results": {"notes": ["Part of Y 4d lies far down, among the s bands, which pull its lower mark down to −10.0 eV, and can pull its centre too, which comes out at −3.46 eV, so neither is given as a value.", "Within 1.5 eV of the Fermi level the density of states, per eV and atom and averaged over about 0.1 eV, is highest (0.97) at the lower end of that range. Within 1.5 eV of the Fermi level it is lowest (0.42) at +0.20 eV."]}, "run_times": {"this_property": ["Our DFT code, r²SCAN single point with density of states (10 atoms, 400 k-points, 2,527-point k-mesh for the density of states, spin-polarised): 66 s on 16 vCPUs (AMD EPYC)."]}}